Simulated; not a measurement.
{"formula": "K2Ti2O3Se2", "space_group": "C2/m", "property": "refractive index and optical absorption", "method": {"name": "r²SCAN by independent particles, moved to HSE06's gap, without excitons, local fields, phonons or spin–orbit coupling", "program": "dft", "known_error": "In our tests on 54 crystals with direct gaps over 1.2 eV, it missed the refractive index measured below the gap by 3% on average, while Abbe numbers were about a quarter too high, and absorption near the edge was often only half the measured."}, "notes": ["The onsets share the error of HSE06's gap. In our tests on 25 oxides of early transition metals to which it gave 2 to 4 eV, HSE06 missed the measured gap, mostly an edge of absorption, by 0.4 eV on average, and was usually too wide.", "Coordinates of k are in the reciprocal axes of the conventional cell.", "The remaining notes are on the crystal's structure and ground state.", "The gap in r²SCAN is typically 20 to 30% too narrow, by our tests."], "values": {"refractive_index_at_long_wavelengths": 2.22, "electronic_permittivity": 4.91, "refractive_index_at_589_nm": 2.4, "refractive_index_at_589_nm_by_polarisation": {"along a": 2.13, "along b": 2.16, "perpendicular to the ab plane": 2.85}, "birefringence_at_long_wavelengths": 0.499, "birefringence_at_589_nm": 0.719, "abbe_number": null, "onset_of_direct_absorption_at_1_per_μm_eV": 2.54, "onset_above_band_gap_eV": 0.15, "onset_of_direct_absorption_at_10_per_μm_eV": 3.31, "direct_absorption_at_589_nm_per_μm": 0, "efficiency_of_an_ideal_solar_cell_0.5_μm_thick_by_direct_absorption_percent": 10.6}, "structure": {"cell": {"a": 11.498, "b": 3.844, "c": 8.314, "beta": 96.51}, "sites": [["K", "4i", 0.4129, 0, 0.6926], ["Ti", "4i", 0.1507, 0, 0.935], ["O", "2a", 0, 0, 0], ["O", "4i", 0.3204, 0, 0.0138], ["Se", "4i", 0.1349, 0, 0.6541]], "relaxed_in": "r²SCAN", "starting_structure": "a calculated one, made by putting other elements into a structure from the Materials Project or the Crystallography Open Database and relaxing it with the learned potential PET-OMat"}, "ground_state": {"method": "r²SCAN", "program": "dft", "energy_above_hull_meV_per_atom": 60, "magnetic_order": "none"}, "notes_on_the_results": {"notes": ["Every transition is moved up by 0.77 eV, which makes the least direct gap 2.54 eV, as in HSE06. The band gap in HSE06 is 2.38 eV, and without phonons nothing is absorbed between the two.", "The transition across r²SCAN's least direct gap, at a point near k = (0.39, 0, −0.44), is weak: its Kane energy 2|p|²/m is 0.06 eV, as a mean over polarisations. No transition at that point up to 3.0 eV higher has a mean Kane energy of 1 eV.", "Some polarisation reaches 1 per μm at 2.54 eV, and at 3.23 eV all of them do, a spread of 0.69 eV. The first polarisation lies perpendicular to the ab plane and the last along a, 86° apart.", "Up to 10 eV, the mean ε₂, smoothed by 0.1 eV, has peaks of 6.3 at 3.9 eV, 5.6 at 5.2 eV and 4.1 at 8.7 eV.", "The mean index rises by 0.2857 from 656 to 486 nm, for an Abbe number of 4.9, which doesn't count, since the crystal absorbs at or near those wavelengths.", "Sunlight (AM1.5G) offers 7.7 mA/cm² above the band gap of 2.38 eV, of which a film 500 nm thick on a mirror, with no reflection at its front, absorbs 5.6 by direct transitions. With only the radiative loss of a perfect absorber with that gap, a film's efficiency would be 10.6%."]}, "run_times": {"this_property": ["HSE06 single point with band energies (9 atoms, 48 k-points, bands at 3 k-points): 12 s on 16 vCPUs (AMD EPYC).", "r²SCAN single point with independent-particle optics (9 atoms, 108 k-points, 92 bands, k·p interpolation between the k-points): 41 s on 4 vCPUs (Intel Xeon).", "r²SCAN single point with independent-particle optics (9 atoms, 108 k-points, 1 k-point for the optics, 26 empty bands): 14 s on 4 vCPUs (Intel Xeon).", "Together these used 6.9 vCPU-minutes."]}}